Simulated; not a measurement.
{"formula": "Ag2SiS3", "space_group": "Cc", "property": "lattice thermal conductivity", "of": {"temperature_K": 600}, "method": {"name": "the phonons' Boltzmann equation by relaxation times, with three-phonon and isotope scattering, and wave-like tunnelling between branches, on forces from r²SCAN", "program": "The DFT code and phono3py 4.13, with our own scripts for the force constants", "known_error": "In our tests near 300 K, some in PBEsol, crystals that were too anharmonic for this method or had imaginary modes came out at 0.3 to 4 times the measured value."}, "notes": ["The crystal is taken as perfectly ordered, and any mixing of its elements on one kind of site, as in a solid solution, would usually lower the conductivity, and greatly if their masses differ widely.", "An element's sites are numbered in the order in which the structure lists them.", "Wavevectors q are in the reciprocal axes of the conventional cell. After ≡ comes the shortest equivalent one.", "The remaining notes are on the crystal's structure and ground state.", "r²SCAN puts Cu's and Ag's filled d levels too high, so such a compound's gap is typically 0.6 to 1.1 eV too narrow, and can close."], "caution": "Some of these results are doubtful; see the notes after them.", "values": {"conductivity_W_per_m_K": null}, "structure": {"cell": {"a": 6.601, "b": 12.344, "c": 6.428, "beta": 103.86}, "sites": [["Ag", "4a", 0, 0.0999, 0], ["Ag", "4a", 0.0319, 0.2621, 0.5146], ["Si", "4a", 0.4778, 0.0792, 0.4841], ["S", "4a", 0.1036, 0.4399, 0.3373], ["S", "4a", 0.1292, 0.282, 0.9156], ["S", "4a", 0.1543, 0.0806, 0.4098]], "relaxed_in": "r²SCAN", "starting_structure": "a calculated one from the Open Quantum Materials Database"}, "ground_state": {"method": "r²SCAN", "program": "dft", "energy_above_hull_meV_per_atom": 14, "magnetic_order": "none"}, "notes_on_the_results": {"notes": ["The conductivity isn't settled, since the fitted force constants give imaginary phonons, among them one of 5i cm⁻¹ at the zone-boundary point q = (1, 0, 0) ≡ (0, 1, 0) (in the Brillouin zone of Cc), with 86% of its kinetic energy on Ag (63% on Ag2 and 23% on Ag1) and 14% on S, which may be the fit's error or a real instability.", "With the imaginary modes simply left out, phono3py gives 0.39 W/(m K) at 600 K, as a mean over directions, with principal values from 0.35 to 0.44. That is by relaxation times and tunnelling, and without four-phonon scattering. It may be far off, and counts as no value. In our test in DFT, five real crystals with modes of up to 110i cm⁻¹ came out at 0.3 to 1.9 times their measured conductivities.", "Its harmonic spectrum, by frozen waves, leaves it unsettled whether any mode is imaginary. The lowest came out at 5i cm⁻¹ at the zone-boundary point q = (1, 0, 0) ≡ (0, 1, 0).", "The remaining notes are on the crystal's structure and ground state.", "Started from a learned potential's guess instead, DFT relaxes the crystal into another form, with space group Cc and 20.89 Å³ per atom, which is 10 meV per atom lower.", "Another structure of this formula, one from the Materials Project in space group P2_1/c, lies 11 meV per atom below the crystal."]}, "run_times": {"this_property": ["Drawing of randomly displaced supercells: 1 s on 4 vCPUs (AMD EPYC).", "r²SCAN single point, 130 runs: from 6 s (60 atoms, 4 k-points) to 23 s (60 atoms, 12 k-points) on 16 vCPUs, summing to 26 min.", "r²SCAN single point, 16 runs (36 atoms): from 21 s to 31 s (both of those: 9 k-points) on 4 vCPUs (AMD EPYC), summing to 6.8 min.", "r²SCAN DFPT permittivity and Born charges with their ground state (12 atoms, 80 k-points, further k-points of its own for the field's response): 59 s on 16 vCPUs (AMD EPYC).", "phono3py, harmonic phonons, after a fit of force constants to given forces (12 atoms, 810 q-points): 3.2 min on 16 vCPUs (AMD EPYC).", "phono3py, phonon Boltzmann transport by relaxation times with three-phonon scattering, after a fit of force constants to given forces (12 atoms, 810 q-points): 8.9 min on 16 vCPUs (AMD EPYC).", "Together these used 11 vCPU-hours."]}}